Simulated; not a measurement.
{"formula": "UTcNi2", "space_group": "P4/mmm", "property": "Bader charges", "method": {"name": "r²SCAN, with Bader's analysis of the density", "program": "our DFT code", "known_error": "In our tests on over 100 crystals, our DFT code's and VASP's mean charges of an element differed by 0.01 e in the median, and by about 0.3 e at most, in perchlorates, where our DFT code's match a calculation with all the electrons."}, "notes": ["A Bader charge is not an oxidation state: in a salt it's usually smaller, and in an alloy it also counts how the atoms share the space.", "Our own script averages the atoms' charges, and gives any maximum of the density on a bond between two like atoms of a non-metal or metalloid to those atoms.", "Electrons between the atoms, as in an electride, count as an atom's unless the density has a maximum there.", "The values leave out spin–orbit coupling.", "The remaining notes are on the crystal's structure and ground state.", "DFT can miss strong correlation in the 5f bands of uranium, so the real states at the Fermi level may be quite different."], "values": {"mean_charges_e": {"U": 0.99, "Tc": -0.27, "Ni": -0.36}, "mean_basin_volumes_Å3": {"U": 17.2, "Tc": 15.2, "Ni": 12.2}}, "structure": {"cell": {"a": 3.778, "c": 3.988}, "sites": [["U", "1a", 0, 0, 0], ["Tc", "1c", 0.5, 0.5, 0], ["Ni", "2e", 0, 0.5, 0.5]], "relaxed_in": "r²SCAN", "starting_structure": "a calculated one from the Alexandria database"}, "ground_state": {"method": "r²SCAN", "program": "our DFT code", "energy_above_hull_meV_per_atom": 0, "magnetic_order": "none"}, "run_times": {"this_property": ["Our DFT code, r²SCAN single point with Bader charges (4 atoms, 3,564 k-points): 38 s on 4 vCPUs (Intel Xeon)."]}}